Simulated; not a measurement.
{"formula": "C11H9N5OS", "space_group": "P-1", "property": "band gap", "method": {"name": "HSE06, without phonons or spin–orbit coupling, but for the values that name the coupling", "program": "dft", "known_error": "In our tests on crystals of molecules or rare-gas atoms, HSE06's gap was 2 to 4.6 eV narrower than our G₀W₀'s and 3.8 narrower than one measured band gap, though 0.3 above one edge of absorption."}, "notes": ["HSE06's band edges were sought on its k-mesh, at points where the ground state's bands lie at or near their edges, and where its own levels pointed to a narrower gap. So a place that symmetry doesn't fix is usually taken from those bands, and is only rough.", "Coordinates of k are in the reciprocal axes of the conventional cell."], "structure": {"cell": {"a": 7.825, "b": 8.652, "c": 8.683, "alpha": 106.67, "beta": 97.22, "gamma": 95.15}, "sites": [["C", "2i", 0.0005, 0.3762, 0.2942], ["C", "2i", 0.0232, 0.7873, 0.7973], ["C", "2i", 0.0755, 0.5104, 0.7673], ["C", "2i", 0.1211, 0.8362, 0.9524], ["C", "2i", 0.1761, 0.5595, 0.9222], ["C", "2i", 0.1967, 0.7234, 0.0148], ["C", "2i", 0.2631, 0.4441, 0.9864], ["C", "2i", 0.2884, 0.0376, 0.4586], ["C", "2i", 0.3458, 0.4632, 0.142], ["C", "2i", 0.4201, 0.2204, 0.3688], ["C", "2i", 0.4803, 0.7193, 0.7413], ["H", "2i", 0.0297, 0.123, 0.2532], ["H", "2i", 0.054, 0.3827, 0.6971], ["H", "2i", 0.0791, 0.4155, 0.4141], ["H", "2i", 0.143, 0.9635, 1.0232], ["H", "2i", 0.2745, 0.7635, 0.1348], ["H", "2i", 0.279, 0.219, 0.6846], ["H", "2i", 0.3621, 0.561, 0.2545], ["H", "2i", 0.3929, 0.6105, 0.6687], ["H", "2i", 0.4049, 0.8127, 0.8006], ["O", "2i", 0.3613, 0.0592, 0.3282], ["N", "2i", 0.2839, 0.2929, 0.8926], ["N", "2i", 0.3043, 0.1875, 0.5639], ["N", "2i", 0.3741, 0.2191, 0.9799], ["N", "2i", 0.3881, 0.3022, 0.509], ["N", "2i", 0.4116, 0.3225, 0.1313], ["S", "2i", 0.2046, 0.8609, 0.4699]], "relaxed_in": "r²SCAN+rVV10", "starting_structure": "a measured one from the Crystallography Open Database"}, "values": {"band_gap_eV": 4.29, "gap_type": "direct", "valence_top_at": "near k = (−0.1, 0.03, 0.27)", "conduction_bottom_at": "near k = (−0.1, 0.03, 0.27)", "least_direct_gap_eV": 4.29, "band_gap_with_spin_orbit_eV": 4.29}, "ground_state": {"method": "r²SCAN+rVV10", "program": "dft", "energy_above_hull_meV_per_atom": 286, "band_gap_eV": 3.47, "magnetic_order": "none"}, "notes_on_the_results": {"notes": ["The valence bands are as high at a point near k = (−0.07, 0.23, 0.38), to within 0.01 eV.", "Spin–orbit coupling doesn't change the gap in r²SCAN on this structure, and so is taken not to change HSE06's.", "The remaining notes are on the crystal's structure and ground state.", "Its volume ends 6% smaller than in the measured structure from which it began. The calculation leaves out thermal and zero-point expansion."]}, "run_times": {"this_property": ["HSE06 single point with band energies (54 atoms, 18 k-points, bands at 8 k-points): 36 s on 32 vCPUs (Intel Xeon).", "r²SCAN single point, 2 runs (54 atoms): 7 s (18 k-points) and 25 s (96 k-points) on 16 vCPUs (Intel Xeon).", "r²SCAN single point with band energies, 3 runs (54 atoms, 18 k-points): from 6 s (bands at 15 k-points) to 26 s (bands at 107 k-points) on 16 vCPUs, summing to 56 s.", "r²SCAN+SOC single point with band energies (54 atoms, 18 k-points, with a search for the band edges over many further k-points): 16 s on 16 vCPUs (AMD EPYC).", "Together these used 47 vCPU-minutes.", "Of these, the runs added for a study of the band edges with spin–orbit coupling (methods run: r²SCAN, r²SCAN+SOC) used 28 vCPU-minutes.", "A calculation may also rest on runs that weren't added for it."]}}